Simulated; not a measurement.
{"formula": "Pd5PtBi2", "space_group": "Pbam", "property": "plasma frequency and Fermi velocity", "method": {"name": "r²SCAN", "program": "The DFT code and BoltzTraP2 26.3.1", "known_error": "In our tests on 28 metals, its plasma frequencies missed the measured ones by 13% in the median and were mostly too high, most of all in the magnets Fe and FeSn, at 1.7 and 2.6 times the measured."}, "notes": ["BoltzTraP2 interpolated the bands from 6128 irreducible k-points. The sums over the Fermi surface are at 300 K, without spin–orbit coupling. The plasma frequency is Drude's, unscreened. All electrons are taken to have one mean free path λ, which isn't calculated. Correlations that make electrons heavier are left out."], "structure": {"cell": {"a": 5.799, "b": 11.586, "c": 4.119}, "sites": [["Pd", "2a", 0, 0, 0], ["Pd", "4g", 0.0062, 0.2509, 0], ["Pd", "4h", 0.2465, 0.6243, 0.5], ["Pt", "2c", 0, 0.5, 0], ["Bi", "4h", 0.2469, 0.8743, 0.5]], "relaxed_in": "r²SCAN", "starting_structure": "a calculated one from the Alexandria database"}, "values": {"plasma_frequency_eV": 3.76, "rms_fermi_velocity_1e5_m_per_s": 3.05, "resistivity_times_mean_free_path_1e-16_ohm_m2": 13.2, "lowest_plasma_frequency_eV": 3.72, "highest_plasma_frequency_eV": 3.82, "resistivity_times_mean_free_path_along_best_axis_1e-16_ohm_m2": 12.5, "resistivity_times_mean_free_path_along_worst_axis_1e-16_ohm_m2": 14.8}, "ground_state": {"method": "r²SCAN", "program": "dft", "energy_above_hull_meV_per_atom": 51, "magnetic_order": "none"}, "notes_on_the_results": {"notes": ["The plasma frequency is 3.82 eV along a, 3.73 along b and 3.72 along c, with a root mean square of 3.76. On their own k-mesh, these sums have 1.01 states per eV and atom at the Fermi level.", "The resistivity times λ is 12.5 × 10⁻¹⁶ Ω m² along c, 12.6 along a and 14.8 along b, with a harmonic mean of 13.2."]}, "run_times": {"this_property": ["r²SCAN single point with band energies, 24 runs (16 atoms, 180 k-points): from 23 s (bands at 56 k-points) to 97 s (bands at 552 k-points) on 16 vCPUs, summing to 23 min.", "BoltzTraP2, band interpolation and Boltzmann transport, 5 runs (16 atoms, 9 bands): from 3 s (56 irreducible k-points) to 27 s (2,208 irreducible k-points) on 4 vCPUs (Intel Xeon), summing to 48 s.", "BoltzTraP2, band interpolation and Boltzmann transport (16 atoms, 9 bands, 6,128 irreducible k-points): 1.9 min on 32 vCPUs (Intel Xeon).", "Together these used 7.1 vCPU-hours."]}}